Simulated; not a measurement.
{"formula": "C2H6AuO2PS2", "space_group": "P-1", "property": "Mössbauer parameters", "of": {"nucleus": "197Au"}, "method": {"name": "r²SCAN+rVV10", "program": "dft", "known_error": "Those of linear gold(I) were 11 to 38% too small, and those of square-planar gold(III) up to 1.9 mm/s off, most of all where the measured one is near zero."}, "notes": ["Spin–orbit coupling is left out, which can move the gradients at and beside Au. In our tests it moved some heavy elements' by next to nothing, and Bi's in Bi₂Se₃ by over half.", "The remaining notes are on the crystal's structure and ground state.", "In a crystal of molecules, the gap in r²SCAN+rVV10 was typically 35 to 45% narrower than by G₀W₀ in our tests.", "With spin–orbit coupling a gap in r²SCAN+rVV10 is usually too narrow, so it needn't be nearer the real one than the gap without."], "structure": {"cell": {"a": 6.832, "b": 9.405, "c": 12.305, "alpha": 106.75, "beta": 98.41, "gamma": 104.28}, "sites": [["Au", "2i", 0.0096, 0.0202, 0.1345], ["Au", "2i", 0.0623, 0.9881, 0.6287], ["H", "2i", 0.0309, 0.5588, 0.1846], ["H", "2i", 0.1293, 0.4181, 0.2284], ["H", "2i", 0.2786, 0.5424, 0.1643], ["H", "2i", 0.227, 0.6882, 0.4061], ["H", "2i", 0.2878, 0.6142, 0.6137], ["H", "2i", 0.3027, 0.8949, 0.4703], ["H", "2i", 0.3532, 0.5768, 0.7466], ["H", "2i", 0.3744, 0.8096, 0.3384], ["H", "2i", 0.3796, 0.3904, 0.0004], ["H", "2i", 0.3854, 0.2029, 0.917], ["H", "2i", 0.4013, 0.2499, 0.0698], ["H", "2i", 0.5462, 0.7009, 0.7023], ["C", "2i", 0.1228, 0.4788, 0.1652], ["C", "2i", 0.3472, 0.7969, 0.4207], ["C", "2i", 0.4098, 0.5985, 0.6728], ["C", "2i", 0.4433, 0.2958, 0.0015], ["P", "2i", 0.1911, 0.7512, 0.9832], ["P", "2i", 0.3221, 0.2974, 0.5618], ["O", "2i", 0.0342, 0.3665, 0.0483], ["O", "2i", 0.3334, 0.6398, 0.9759], ["O", "2i", 0.4759, 0.4694, 0.6115], ["O", "2i", 0.4622, 0.1996, 0.5071], ["S", "2i", 0.0963, 0.2788, 0.4293], ["S", "2i", 0.2371, 0.251, 0.7022], ["S", "2i", 0.2409, 0.8539, 0.8627], ["S", "2i", 0.2497, 0.8888, 0.1505]], "relaxed_in": "r²SCAN+rVV10", "starting_structure": "a measured one from the Crystallography Open Database"}, "values": {"sites": {"Au1": {"isomer_shift_mm_per_s": null, "quadrupole_splitting_mm_per_s": -5.14, "Vzz_1e21_V_per_m2": -48.4, "asymmetry": 0.08, "Vzz_axis": "towards a neighbouring S"}, "Au2": {"isomer_shift_mm_per_s": null, "quadrupole_splitting_mm_per_s": -5.08, "Vzz_1e21_V_per_m2": -47.7, "asymmetry": 0.15, "Vzz_axis": "towards a neighbouring S"}}}, "ground_state": {"method": "r²SCAN+rVV10", "program": "dft", "energy_above_hull_meV_per_atom": 133, "magnetic_order": "none"}, "notes_on_the_results": {"notes": ["The parameters are for atoms at rest. Velocities are for the γ ray of 77.3 keV. The splitting has the sign of eQVzz, for the ground level's tabulated quadrupole moment Q of +547 mb (Stone, IAEA, INDC(NDS)-0833, 2021). A site's number counts its element's sites in the structure's order.", "At Au1 the isomer shift comes out as +1.93 mm/s.", "At Au2 the isomer shift comes out as +1.84 mm/s.", "By Löwdin's projections in the DFT code, Au1's d orbitals hold 9.69 electrons, and dxy + dx²−y² − (dxz + dyz)/2 − dz² is +0.24, with z along the axis of Vzz; Au2's d orbitals hold 9.69 electrons, and dxy + dx²−y² − (dxz + dyz)/2 − dz² is +0.24, with z along the axis of Vzz. These counts move charge from anions to cations, so they compare only between sites with like neighbours, and to about 0.03 electron. A positive imbalance makes Vzz more positive, but uneven p orbitals, which aren't counted, often outweigh it.", "The isomer shift is against a source in Pt, from the density at the nucleus by a straight line that is fitted to the measured shifts of 12 sites. It misses those by nearly a fifth of their range, so the shift isn't given as a value.", "The remaining notes are on the crystal's structure and ground state.", "Its volume ends 5% smaller than in the measured structure from which it began. The calculation leaves out thermal and zero-point expansion."]}, "run_times": {"this_property": ["r²SCAN+rVV10 single point with electric field gradients (56 atoms, 72 k-points): 2.5 min on 4 vCPUs (Intel Xeon).", "r²SCAN+rVV10 single point (56 atoms, 72 k-points): 58 s on 16 vCPUs (Intel Xeon).", "Together these used 26 vCPU-minutes."]}}